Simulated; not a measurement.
{"material": "TiSi₂ on N-terminated diamond(001)", "family": "contacts to diamond", "design": {"semiconductor": "diamond", "face": "(001)", "contact": "TiSi2", "termination": "N"}, "name": "TiSi₂ on N-terminated diamond(001)", "semiconductor": "diamond", "semiconductor_face": "(001)", "contact": "TiSi2", "contact_structure": "C54", "contact_space_group": "Fddd", "spin": "none, so any magnetic order is left out", "terminating_element": "N", "segregated_element": null, "method": "Periodic cells of alternating semiconductor and contact, each with two interfaces and its own orientation of the contact, which takes the strain. The learned potential PET-MAD chose each cell's endings and arrangement. Our DFT code then relaxed all but the semiconductor's middle in r²SCAN (PAW, 480 eV). A barrier joins r²SCAN's Fermi level to the bulk's HSE06 band edges through the electrostatic potential in that middle, with spin–orbit coupling in the valence edge. It and the interface energy are means of the cell's two interfaces. The interface energy is against the bulk semiconductor and the strained contact, whose strain energy is the learned potential's, at the chemical potentials given, which are in the middle of any range that is left free, and against the pure element for any added atoms. That with no reservoir has each cell at the potentials that favour it least, of those that the two crystals allow. A relaxation has settled once its forces are under 0.12 eV/Å and the next step promises under 0.03 eV, or once they are under 0.35 eV/Å and two steps have gained under 0.03 eV.", "check_against_measurements": {"summary": "This method failed its comparison with measurements on such contacts. Against published hole barriers of 38 contacts on bare or terminated diamond, it was 0.62 eV off (root mean square), and 0.31 eV too high on average. The difference between two contacts or terminations was 0.66 eV off, which ties with the 0.67 eV of predicting none. Compounds and interface energies are unchecked. That comparison came before terminated faces were made to keep their order, and a rerun of most of those cases was no better. The calculated gap is 5.30 eV, against a measured 5.47 (as quoted by Baumann and Nemanich, Journal of Applied Physics 83, 2072, 1998). So these values are this method's, and aren't known to be a real contact's.", "properties": {}}, "notes": ["with one cell, the barrier is that of the arrangement found, and another search could give a different one", "every interface is clean and at 0 K; the search lets the outer 3 to 4 Å of each crystal mix, which for a reactive metal can take up most or all of the contact, as that may be only 11 Å thick", "the search is short and can miss the lowest arrangement, and the barriers have no image lowering or band bending", "the k-mesh is shifted to leave out the zone's centre, so states at a band's very edge aren't sampled; a negative barrier means that the Fermi level lies in the band, and its size is rough", "VASP supplied the band edges' small steps from the k-mesh to the true extrema, and the spin–orbit shift", "each face has one terminating atom for each of its outer atoms, and the search favoured arrangements that keep that layer on it under the contact"], "electron_barrier_eV": 3.12, "hole_barrier_eV": 2.18, "hse06_band_gap_eV": 5.3, "interface_energy_J_per_m2": 2.12, "interface_energy_with_no_reservoir_J_per_m2": 2.5, "values_are": "means over the cells", "cells_without_a_result": 0, "barrier_standard_error_eV": 0.17, "barrier_standard_error_is": "from the 0.17 eV by which such a contact's cells usually scatter", "chemical_potentials_against_the_elements_eV": {"C": 0.0, "Ti": -0.79, "Si": -0.4}, "cells": [{"contact_face": "(111)", "contact_strains_percent": [6.4, 5.8], "area_angstrom2": 50.7, "formula": "C152N16Si26Ti16", "electron_barrier_eV": 3.12, "hole_barrier_eV": 2.18, "interface_energy_J_per_m2": 2.12, "rough_electron_barriers_at_the_semiconductors_upper_and_lower_faces_from_the_field_in_its_middle_eV": [3.22, 3.01], "k_mesh": [6, 4, 1], "largest_force_eV_per_angstrom": 0.219, "relaxation_settled": true, "thickest_mixed_layer_angstrom": 0.0, "contact_atoms": 42, "contact_atoms_over_3.6_angstrom_from_the_semiconductors": 30, "structure_from_the_learned_potential": {"lattice_angstrom": [[-5.035, 0.0, 0.0], [-2.518, -10.071, 0.0], [-0.115, -1.079, 31.557]], "species": ["Si", "Si", "Si", "Si", "Si", "Si", "Ti", "Ti", "Si", "Si", "Ti", "Ti", "N", "N", "N", "N", "N", "N", "N", "N", "C", "C", "C", "C", "C", "C", "C", "C", "C", "C", "C", "C", "C", "C", "C", "C", "C", "C", "C", "C", "C", "C", "C", "C", "C", "C", "C", "C", "C", "C", "C", "C", "C", "C", "C", "C", "C", "C", "C", "C", "C", "C", "C", "C", "C", "C", "C", "C", "C", "C", "C", "C", "C", "C", "C", "C", "C", "C", "C", "C", "C", "C", "C", "C", "C", "C", "C", "C", "C", "C", "C", "C", "C", "C", "C", "C", "C", "C", "C", "C", "C", "C", "C", "C", "C", "C", "C", "C", "C", "C", "C", "C", "C", "C", "C", "C", "C", "C", "C", "C", "C", "C", "C", "C", "C", "C", "C", "C", "C", "C", "C", "C", "C", "C", "C", "C", "C", "C", "C", "C", "C", "C", "C", "C", "C", "C", "C", "C", "C", "C", "C", "C", "C", "C", "C", "C", "C", "C", "C", "C", "C", "C", "C", "C", "C", "C", "C", "C", "C", "C", "C", "C", "N", "N", "N", "N", "N", "N", "N", "N", "Ti", "Ti", "Si", "Si", "Ti", "Ti", "Si", "Si", "Si", "Si", "Si", "Si", "Ti", "Ti", "Ti", "Ti", "Si", "Si", "Si", "Si", "Si", "Si", "Si", "Si", "Ti", "Ti", "Ti", "Ti", "Si", "Si"], "cartesian_positions_angstrom": [[-2.228, -7.392, -11.65], [-5.583, -2.428, -11.57], [-3.0, -9.866, -11.47], [-1.911, -4.909, -11.399], [-4.694, -6.7, -10.655], [-2.746, -1.571, -10.61], [-3.877, -3.862, -9.887], [-6.153, -8.901, -9.893], [-3.685, -8.748, -9.287], [-1.358, -3.708, -9.281], [-2.433, -6.349, -9.149], [-4.999, -1.28, -9.115], [-3.736, -5.034, -8.018], [-6.305, -10.062, -8.004], [-3.843, -2.547, -7.986], [-6.286, -7.57, -7.99], [-1.275, -5.011, -7.968], [-3.721, -10.054, -7.969], [-1.267, -2.509, -7.932], [-3.713, -7.562, -7.914], [-5.013, -5.063, -7.164], [-2.516, -0.016, -7.165], [-2.559, -2.492, -7.144], [-5.031, -7.538, -7.147], [-2.532, -5.005, -7.102], [-7.521, -10.049, -7.091], [-5.044, -2.549, -7.08], [-2.482, -7.573, -7.072], [-5.031, -8.816, -6.249], [-5.032, -6.297, -6.244], [-2.534, -1.255, -6.245], [-2.536, -3.756, -6.223], [-5.034, -3.801, -6.224], [-5.037, -1.259, -6.209], [-2.511, -6.289, -6.211], [-2.494, -8.814, -6.196], [-1.263, -3.777, -5.348], [-3.783, -3.779, -5.337], [-1.264, -1.258, -5.343], [-3.772, -8.813, -5.346], [-6.292, -6.291, -5.342], [-6.278, -8.814, -5.333], [-3.774, -6.295, -5.341], [-3.778, -1.257, -5.335], [-1.265, 0.003, -4.449], [-3.779, -7.557, -4.451], [-3.776, -5.038, -4.451], [-6.296, -5.034, -4.45], [-3.778, -2.518, -4.45], [-1.262, -2.518, -4.452], [-6.286, -7.553, -4.447], [-6.289, -10.072, -4.442], [-5.036, -10.071, -3.561], [-5.036, -7.553, -3.561], [-5.036, -5.036, -3.561], [-2.518, -10.071, -3.561], [-2.518, -7.553, -3.561], [-2.518, -5.036, -3.561], [-2.518, -2.518, -3.561], [-5.036, -2.518, -3.561], [-5.036, -8.812, -2.67], [-5.036, -6.294, -2.67], [-5.036, -3.777, -2.67], [-2.518, -8.812, -2.67], [-2.518, -6.294, -2.67], [-2.518, -3.777, -2.67], [-2.518, -1.259, -2.67], [-5.036, -1.259, -2.67], [-1.259, -1.259, -1.78], [-3.777, -8.812, -1.78], [-3.777, -6.294, -1.78], [-3.777, -1.259, -1.78], [-6.294, -8.812, -1.78], [-6.294, -6.294, -1.78], [-1.259, -3.777, -1.78], [-3.777, -3.777, -1.78], [-3.777, -10.071, -0.89], [-3.777, -7.553, -0.89], [-3.777, -5.036, -0.89], [-3.777, 0.0, -0.89], [-6.294, -7.553, -0.89], [-6.294, -5.036, -0.89], [-1.259, -2.518, -0.89], [-3.777, -2.518, -0.89], [-5.036, -2.518, 0.0], [-2.518, -10.071, 0.0], [-2.518, -7.553, 0.0], [-2.518, -2.518, 0.0], [-5.036, -10.071, 0.0], [-5.036, -7.553, 0.0], [-5.036, -5.036, 0.0], [-2.518, -5.036, 0.0], [-5.036, -1.259, 0.89], [-2.518, -8.812, 0.89], [-2.518, -6.294, 0.89], [-2.518, -1.259, 0.89], [-5.036, -8.812, 0.89], [-5.036, -6.294, 0.89], [-5.036, -3.777, 0.89], [-2.518, -3.777, 0.89], [-3.777, -3.777, 1.78], [-3.777, -1.259, 1.78], [-6.294, -8.812, 1.78], [-1.259, -3.777, 1.78], [-1.259, -1.259, 1.78], [-3.777, -8.812, 1.78], [-3.777, -6.294, 1.78], [-6.294, -6.294, 1.78], [-3.777, -2.518, 2.67], [-6.294, -10.071, 2.67], [-6.294, -7.553, 2.67], [-1.259, -2.518, 2.67], [-3.777, -10.071, 2.67], [-3.777, -7.553, 2.67], [-3.777, -5.036, 2.67], [-1.259, -5.036, 2.67], [-2.518, -5.036, 3.561], [-2.518, -2.518, 3.561], [-5.036, -10.071, 3.561], [-5.036, -5.036, 3.561], [-5.036, -2.518, 3.561], [-2.518, -10.071, 3.561], [-2.518, -7.553, 3.561], [-5.036, -7.553, 3.561], [-5.038, -3.773, 4.436], [-2.523, -3.77, 4.437], [-5.035, -6.296, 4.449], [-2.526, -6.296, 4.447], [-2.517, -1.262, 4.456], [-5.034, -8.817, 4.454], [-2.517, -8.818, 4.457], [-5.042, -1.252, 4.457], [-1.263, -3.78, 5.319], [-3.779, -6.301, 5.339], [-3.784, -3.767, 5.323], [-3.78, -1.263, 5.348], [-6.301, -6.293, 5.328], [-6.293, -8.823, 5.338], [-1.26, -1.255, 5.366], [-3.773, -8.817, 5.344], [-3.779, -5.022, 6.205], [-1.263, -5.032, 6.204], [-3.772, -2.518, 6.221], [-1.259, -2.535, 6.218], [-6.299, -7.56, 6.225], [-3.784, -7.56, 6.236], [-6.299, -10.075, 6.248], [-3.775, -10.062, 6.274], [-5.039, -5.032, 7.081], [-2.523, -5.021, 7.079], [-5.036, -2.53, 7.099], [-2.515, -2.524, 7.109], [-2.516, -7.555, 7.115], [-5.048, -7.558, 7.125], [-5.061, -10.074, 7.162], [-7.529, -10.071, 7.176], [-2.532, -6.274, 7.941], [-5.04, -6.268, 7.959], [-2.516, -3.785, 8.002], [-5.025, -3.788, 7.994], [-2.532, -1.281, 8.022], [-5.025, -1.298, 8.02], [-5.052, -8.797, 8.057], [-2.506, -8.785, 8.071], [-6.329, -6.192, 8.808], [-3.769, -6.313, 8.847], [-3.752, -1.471, 8.871], [-1.285, -1.286, 8.878], [-1.227, -3.739, 8.91], [-3.797, -8.794, 8.911], [-3.78, -3.843, 8.931], [-6.274, -8.621, 9.036], [-6.307, -7.297, 9.683], [-1.258, -4.988, 9.694], [-3.764, -5.12, 9.732], [-3.713, -2.651, 9.721], [-3.8, -7.534, 9.73], [-1.285, -0.006, 9.741], [-1.231, -2.472, 9.759], [-6.333, -9.344, 10.305], [-4.696, -1.116, 10.626], [-5.073, -6.237, 10.935], [-2.481, -5.153, 11.139], [-4.938, -10.01, 11.224], [-2.515, -7.929, 11.244], [-2.324, -2.59, 11.514], [-4.749, -2.294, 12.863], [-5.829, -4.544, 12.98], [-6.207, -7.224, 13.164], [-6.939, -9.782, 13.109], [-1.994, -1.674, 13.999], [-3.616, -6.539, 13.419], [-4.455, -9.048, 13.98], [-3.289, -3.989, 14.135], [-5.82, -5.942, 15.218], [-4.61, -1.016, 15.197], [-5.846, -3.338, 15.442], [-7.242, -8.339, 15.377], [-2.143, -0.288, 16.296], [-3.362, -5.322, 16.326], [-3.174, -2.708, 16.598], [-4.448, -7.749, 16.496], [-6.974, -9.718, 17.449], [-5.71, -4.693, 17.57], [-1.99, -7.056, 17.722], [-0.715, -2.012, 17.77], [-3.193, -4.108, 18.797], [-4.611, -9.137, 18.682], [-3.347, -1.361, 19.002], [-4.504, -6.452, 18.891]]}, "structure_relaxed_in_r2scan": {"lattice_angstrom": [[-5.035, 0.0, 0.0], [-2.518, -10.071, 0.0], [0.038, -1.005, 31.645]], "species": ["Si", "Si", "Si", "Si", "Si", "Si", "Ti", "Ti", "Si", "Si", "Ti", "Ti", "N", "N", "N", "N", "N", "N", "N", "N", "C", "C", "C", "C", "C", "C", "C", "C", "C", "C", "C", "C", "C", "C", "C", "C", "C", "C", "C", "C", "C", "C", "C", "C", "C", "C", "C", "C", "C", "C", "C", "C", "C", "C", "C", "C", "C", "C", "C", "C", "C", "C", "C", "C", "C", "C", "C", "C", "C", "C", "C", "C", "C", "C", "C", "C", "C", "C", "C", "C", "C", "C", "C", "C", "C", "C", "C", "C", "C", "C", "C", "C", "C", "C", "C", "C", "C", "C", "C", "C", "C", "C", "C", "C", "C", "C", "C", "C", "C", "C", "C", "C", "C", "C", "C", "C", "C", "C", "C", "C", "C", "C", "C", "C", "C", "C", "C", "C", "C", "C", "C", "C", "C", "C", "C", "C", "C", "C", "C", "C", "C", "C", "C", "C", "C", "C", "C", "C", "C", "C", "C", "C", "C", "C", "C", "C", "C", "C", "C", "C", "C", "C", "C", "C", "C", "C", "C", "C", "C", "C", "C", "C", "N", "N", "N", "N", "N", "N", "N", "N", "Ti", "Ti", "Si", "Si", "Ti", "Ti", "Si", "Si", "Si", "Si", "Si", "Si", "Ti", "Ti", "Ti", "Ti", "Si", "Si", "Si", "Si", "Si", "Si", "Si", "Si", "Ti", "Ti", "Ti", "Ti", "Si", "Si"], "cartesian_positions_angstrom": [[-2.266, -7.361, -11.615], [-5.573, -2.405, -11.615], [-2.917, -9.828, -11.564], [-1.972, -4.885, -11.44], [-4.626, -6.75, -10.742], [-2.745, -1.6, -10.65], [-3.9, -3.814, -9.906], [-6.156, -8.886, -9.901], [-3.744, -8.791, -9.269], [-1.356, -3.712, -9.27], [-2.504, -6.337, -9.163], [-4.96, -1.27, -9.153], [-3.758, -5.042, -8.016], [-6.322, -10.068, -7.996], [-3.834, -2.534, -7.997], [-6.312, -7.564, -8.004], [-1.286, -5.02, -7.979], [-3.74, -10.07, -7.959], [-1.27, -2.501, -7.935], [-3.732, -7.562, -7.931], [-5.027, -5.063, -7.169], [-2.536, -0.019, -7.16], [-2.557, -2.484, -7.145], [-5.05, -7.536, -7.155], [-2.542, -5.006, -7.108], [-7.542, -10.05, -7.087], [-5.043, -2.546, -7.086], [-2.498, -7.577, -7.081], [-5.038, -8.814, -6.26], [-5.036, -6.296, -6.252], [-2.531, -1.252, -6.242], [-2.533, -3.757, -6.234], [-5.036, -3.798, -6.234], [-5.035, -1.261, -6.209], [-2.512, -6.289, -6.217], [-2.506, -8.814, -6.195], [-1.264, -3.78, -5.348], [-3.782, -3.779, -5.341], [-1.267, -1.258, -5.341], [-3.782, -8.812, -5.342], [-6.29, -6.289, -5.342], [-6.285, -8.812, -5.336], [-3.779, -6.295, -5.345], [-3.779, -1.257, -5.334], [-1.264, 0.0, -4.451], [-3.781, -7.552, -4.452], [-3.777, -5.037, -4.451], [-6.295, -5.035, -4.45], [-3.777, -2.519, -4.449], [-1.259, -2.52, -4.454], [-6.288, -7.551, -4.45], [-6.289, -10.07, -4.446], [-5.036, -10.071, -3.561], [-5.036, -7.553, -3.561], [-5.036, -5.036, -3.561], [-2.518, -10.071, -3.561], [-2.518, -7.553, -3.561], [-2.518, -5.036, -3.561], [-2.518, -2.518, -3.561], [-5.036, -2.518, -3.561], [-5.036, -8.812, -2.67], [-5.036, -6.294, -2.67], [-5.036, -3.777, -2.67], [-2.518, -8.812, -2.67], [-2.518, -6.294, -2.67], [-2.518, -3.777, -2.67], [-2.518, -1.259, -2.67], [-5.036, -1.259, -2.67], [-1.259, -1.259, -1.78], [-3.777, -8.812, -1.78], [-3.777, -6.294, -1.78], [-3.777, -1.259, -1.78], [-6.294, -8.812, -1.78], [-6.294, -6.294, -1.78], [-1.259, -3.777, -1.78], [-3.777, -3.777, -1.78], [-3.777, -10.071, -0.89], [-3.777, -7.553, -0.89], [-3.777, -5.036, -0.89], [-3.777, 0.0, -0.89], [-6.294, -7.553, -0.89], [-6.294, -5.036, -0.89], [-1.259, -2.518, -0.89], [-3.777, -2.518, -0.89], [-5.036, -2.518, 0.0], [-2.518, -10.071, 0.0], [-2.518, -7.553, 0.0], [-2.518, -2.518, 0.0], [-5.036, -10.071, 0.0], [-5.036, -7.553, 0.0], [-5.036, -5.036, 0.0], [-2.518, -5.036, 0.0], [-5.036, -1.259, 0.89], [-2.518, -8.812, 0.89], [-2.518, -6.294, 0.89], [-2.518, -1.259, 0.89], [-5.036, -8.812, 0.89], [-5.036, -6.294, 0.89], [-5.036, -3.777, 0.89], [-2.518, -3.777, 0.89], [-3.777, -3.777, 1.78], [-3.777, -1.259, 1.78], [-6.294, -8.812, 1.78], [-1.259, -3.777, 1.78], [-1.259, -1.259, 1.78], [-3.777, -8.812, 1.78], [-3.777, -6.294, 1.78], [-6.294, -6.294, 1.78], [-3.777, -2.518, 2.67], [-6.294, -10.071, 2.67], [-6.294, -7.553, 2.67], [-1.259, -2.518, 2.67], [-3.777, -10.071, 2.67], [-3.777, -7.553, 2.67], [-3.777, -5.036, 2.67], [-1.259, -5.036, 2.67], [-2.518, -5.036, 3.561], [-2.518, -2.518, 3.561], [-5.036, -10.071, 3.561], [-5.036, -5.036, 3.561], [-5.036, -2.518, 3.561], [-2.518, -10.071, 3.561], [-2.518, -7.553, 3.561], [-5.036, -7.553, 3.561], [-5.035, -3.774, 4.44], [-2.519, -3.774, 4.442], [-5.034, -6.297, 4.447], [-2.518, -6.297, 4.448], [-2.516, -1.254, 4.458], [-5.034, -8.816, 4.456], [-2.516, -8.816, 4.456], [-5.036, -1.255, 4.459], [-1.259, -3.781, 5.322], [-3.776, -6.291, 5.337], [-3.779, -3.773, 5.326], [-3.776, -1.259, 5.35], [-6.293, -6.294, 5.333], [-6.292, -8.812, 5.348], [-1.258, -1.259, 5.358], [-3.774, -8.814, 5.353], [-3.775, -5.018, 6.213], [-1.256, -5.03, 6.212], [-3.774, -2.524, 6.227], [-1.258, -2.536, 6.22], [-6.292, -7.555, 6.228], [-3.774, -7.555, 6.233], [-6.29, -10.067, 6.249], [-3.77, -10.066, 6.267], [-5.031, -5.022, 7.097], [-2.517, -5.015, 7.094], [-5.04, -2.527, 7.108], [-2.513, -2.523, 7.113], [-2.51, -7.556, 7.12], [-5.038, -7.555, 7.122], [-5.05, -10.063, 7.157], [-7.524, -10.07, 7.166], [-2.524, -6.269, 7.944], [-5.032, -6.271, 7.962], [-2.506, -3.776, 8.015], [-5.026, -3.78, 8.008], [-2.534, -1.272, 8.018], [-5.024, -1.293, 8.015], [-5.041, -8.797, 8.065], [-2.499, -8.792, 8.074], [-6.322, -6.193, 8.81], [-3.758, -6.305, 8.85], [-3.747, -1.471, 8.881], [-1.287, -1.27, 8.878], [-1.222, -3.738, 8.919], [-3.782, -8.792, 8.918], [-3.779, -3.834, 8.928], [-6.272, -8.628, 9.038], [-6.313, -7.313, 9.683], [-1.266, -4.998, 9.707], [-3.774, -5.11, 9.736], [-3.7, -2.649, 9.733], [-3.792, -7.523, 9.734], [-1.282, 0.0, 9.748], [-1.204, -2.452, 9.76], [-6.343, -9.348, 10.306], [-4.648, -1.095, 10.64], [-5.104, -6.261, 10.928], [-2.517, -5.098, 11.112], [-4.924, -9.959, 11.251], [-2.5, -7.888, 11.27], [-2.251, -2.593, 11.507], [-4.634, -2.236, 12.898], [-5.664, -4.518, 12.985], [-6.281, -7.083, 13.22], [-6.857, -9.703, 13.143], [-1.856, -1.666, 14.012], [-3.805, -6.406, 13.252], [-4.378, -9.037, 13.898], [-3.184, -3.954, 14.161], [-5.63, -5.888, 15.261], [-4.462, -0.984, 15.225], [-5.683, -3.296, 15.469], [-7.016, -8.337, 15.382], [-1.964, -0.251, 16.308], [-3.179, -5.263, 16.354], [-3.026, -2.629, 16.637], [-4.254, -7.693, 16.491], [-6.845, -9.674, 17.494], [-5.594, -4.629, 17.603], [-1.841, -7.001, 17.773], [-0.539, -1.96, 17.806], [-3.056, -4.028, 18.814], [-4.421, -9.061, 18.672], [-3.106, -1.306, 19.012], [-4.413, -6.361, 18.923]]}}], "notes_on_the_results": {"notes": ["the search could add or remove atoms at the chemical potentials given, as if from a reservoir, and the interface energy includes what that gained; had the two crystals been their only source, with pure elements left over, the same cells would give 2.50 J/m², or less if those elements reacted in turn"]}, "run_times": ["structure search with the learned potential PET-MAD, 2 runs (146 to 210 atoms): 744 to 1,493 s each on 16 vCPUs (AMD EPYC, Intel Xeon).", "r²SCAN relaxation in our DFT code (210 atoms): 567 s on 16 vCPUs (AMD EPYC).", "r²SCAN single point in our DFT code (210 atoms): 1,140 s on 16 vCPUs (Intel Xeon)."]}